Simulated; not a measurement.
{"formula": "MoFeB2", "space_group": "Amm2", "property": "orbital make-up of the electronic states", "method": {"name": "r²SCAN, with Löwdin's projections of the states", "program": "our DFT code", "known_error": "In our tests on 61 crystals, our DFT code and VASP agreed within 0.05 eV on a centre and 1 point on a share nine times in ten, but another choice of orbitals often changes a share by 10 to 60% of itself, and typically moves a centre by 0.1 eV, or by 0.3 for an early metal's d and 0.7 for a metal's p."}, "notes": ["Our DFT code projects the states on free atoms' orbitals, made orthogonal by Löwdin's method, and our own script averages over energy, so counts and shares are approximate.", "A shell's centre is the mean energy of the middle 80% of its filled states, over all its element's atoms, and its marks are the means around their 10% and 90% points. Its count includes its share of the bonds, so a formally empty shell has one too.", "Energies are from the Fermi level, and states are counted down to −12 eV, or −17 for Mo 4d and B 2p. A shell may have gaps between its marks, so its centre is a mean and needn't be a level. Weight in a distant band can pull a mark far out, and the centre too.", "Densities of states are of both spins, and are converged to about 5%, except beside narrow peaks and in dips. Those at the Fermi level are averaged over about 0.1 eV, so beside a steep edge they take in its tail.", "The rest of the states lies in shells that aren't named, such as most elements' outer s, or in no orbital, as between the atoms. Most metals' empty p shells aren't projected on, so their neighbours' counts and shares take in part of that weight.", "The remaining notes are on the crystal's structure and ground state.", "r²SCAN puts the magnetic metals Cr, Fe and Co too low in energy beside many of their compounds, so one that has been made can seem unstable, most of all where that element is among its competing phases.", "r²SCAN can give a metal moments that are too large, or that the real one lacks, and can choose the wrong order."], "structure": {"cell": {"a": 3.028, "b": 3.093, "c": 8.01}, "sites": [["Mo", "2a", 0, 0, 0], ["Fe", "2b", 0.5, 0, 0.2861], ["B", "2a", 0, 0, 0.7139], ["B", "2b", 0.5, 0, 0.5868]], "relaxed_in": "r²SCAN", "starting_structure": "a calculated one from the Alexandria database"}, "values": {"filled_shells": {"Mo 4d": {"electrons_per_atom": 5.2, "centre_eV": -3.78, "lower_mark_eV": -7.9, "upper_mark_eV": -0.8}, "Fe 3d": {"electrons_per_atom": 6.6, "centre_eV": -3.19, "lower_mark_eV": -5.6, "upper_mark_eV": -0.9}, "B 2p": {"electrons_per_atom": 2.6, "centre_eV": -5.42, "lower_mark_eV": -9.7, "upper_mark_eV": -2.4}}, "states_at_the_fermi_level_per_eV_per_atom": 0.4, "mean_states_per_eV_per_atom_in_ranges_from_the_fermi_level": {"−1.5 to 0 eV": 0.38, "−0.3 to 0 eV": 0.38, "0 to 0.3 eV": 0.41, "0 to 1.5 eV": 0.61}, "shares_at_the_fermi_level_percent": {"Fe 3d": 46, "Mo 4d": 40, "B 2p": 10, "the rest": 4}, "states_at_the_fermi_level_per_eV_per_atom_of_its_element": {"Mo 4d": 0.64, "Fe 3d": 0.73, "B 2p": 0.082}}, "ground_state": {"method": "r²SCAN", "program": "our DFT code", "energy_above_hull_meV_per_atom": 50, "magnetic_order": "ferromagnetic"}, "notes_on_the_results": {"notes": ["Within 1.5 eV of the Fermi level the density of states, per eV and atom and averaged over about 0.1 eV, is highest (0.96) at +1.10 eV. Within 1.5 eV of the Fermi level it is lowest (0.31) at −1.10 eV."]}, "run_times": {"this_property": ["Our DFT code, r²SCAN single point with density of states (4 atoms, 12×12×12 k-mesh, 11,638-point k-mesh for the density of states, spin-polarised): 55 s on 16 vCPUs (AMD EPYC)."]}}